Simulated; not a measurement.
{"formula": "Y2ZrIn", "space_group": "P4/mmm", "property": "Bader charges", "method": {"name": "r²SCAN, with Bader's analysis of the density", "program": "our DFT code", "known_error": "In our tests on over 100 crystals, our DFT code's and VASP's mean charges of an element differed by 0.01 e in the median, and by about 0.3 e at most, in perchlorates, where our DFT code's match a calculation with all the electrons."}, "notes": ["A Bader charge is not an oxidation state: in a salt it's usually smaller, and in an alloy it also counts how the atoms share the space.", "Our own script averages the atoms' charges, and gives any maximum of the density on a bond between two like atoms of a non-metal or metalloid to those atoms.", "Electrons between the atoms, as in an electride, count as an atom's unless the density has a maximum there.", "The remaining notes are on the crystal's structure and ground state.", "r²SCAN can give a metal moments that are too large, or that the real one lacks, and can choose the wrong order."], "values": {"mean_charges_e": {"Y": 1.11, "Zr": -0.26, "In": -1.96}, "mean_basin_volumes_Å3": {"Y": 19.9, "Zr": 29.5, "In": 38.1}}, "structure": {"cell": {"a": 4.781, "c": 4.695}, "sites": [["Y", "2e", 0, 0.5, 0.5], ["Zr", "1a", 0, 0, 0], ["In", "1c", 0.5, 0.5, 0]], "relaxed_in": "r²SCAN", "starting_structure": "a calculated one from the Alexandria database"}, "ground_state": {"method": "r²SCAN", "program": "our DFT code", "energy_above_hull_meV_per_atom": 116, "magnetic_order": "antiferromagnetic"}, "run_times": {"this_property": ["Our DFT code, r²SCAN single point with Bader charges (8 atoms, 980 k-points, spin-polarised): 33 s on 16 vCPUs (Intel Xeon)."]}}